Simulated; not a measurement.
{"property": "adsorption energy beyond DFT", "adsorbate": "SiMe3(NMe2)", "adsorbate_name": "(dimethylamino)trimethylsilane", "adsorbate_formula": "C5H15NSi", "surface": "TiN(111), with a full layer of NH in the places of the next N", "series": ["Adsorption of trimethylsilyl compounds, Me3SiX, on TiN(111), with a full layer of NH in the places of the next N, changing the group X", "Adsorption of SiMe3(NMe2) on NHx-ended nitrides, changing the nitride", "Adsorption of SiMe3(NMe2) on TiN(111), changing how the surface is ended"], "definition": "The energy of the slab with one adsorbate, less those of the relaxed clean slab and the free adsorbate, so that a negative one means binding. It has no zero-point, thermal or spin–orbit term.", "slab": "The slab was cut from the bulk crystal, with 7 atomic layers, of which 4 are Ti. The lowest 3 are held at the bulk's places. A held layer of O covers its back. Its cell has 48 Ti, 48 N, 12 H and 12 O, and one adsorbate on one side, which is 1.08 per nm².", "structures": "A value beyond DFT is from single points on r²SCAN+rVV10's lattice and structures, and not at its own minimum. The structure with the adsorbate is the lowest found in which it stays whole, from poses that learned potentials proposed. No atom of it is within bonding distance of the surface. It accepts 1 hydrogen bond.", "methods": {"RPA": "Exact exchange and the RPA's correlation on PBEsol's orbitals, with PAW, cutoffs of 570 eV for the orbitals and 200 eV for the response, and the DFT code's own corrections for that cutoff and for the mesh. It takes the whole slab, without spin, in a cell 28 Å high, with a shifted 2×2 mesh, and the free adsorbate in a box. The slab has Fermi–Dirac smearing of 0.1 eV.", "the functionals": "Plane-wave PAW DFT, with a dipole correction and Gaussian smearing of 0.2 eV, extrapolated to none. r²SCAN+rVV10 relaxed the slabs at a cutoff of 570 eV with a shifted 2×2 mesh, and their energies are single points with a shifted 3×3 mesh. rev-vdW-DF2 and vdW-DF2 each relaxed the lowest structure and its references again, with no search of its own (so a looser form may be lower in it) and with the slab scaled to its own lattice, at 510 eV (570 for vdW-DF2). The free adsorbate is in a box, at Γ with 0.01 eV of smearing, relaxed from a conformer that the learned potential OrbMol chose. The DFT code's cutoffs are the middle of a smooth edge, and its single points have its search for lower electronic states. The slab's runs have no spin."}, "known_errors": {"beyond DFT": "This sort of face and adsorbate is unchecked against measurements. In tests of convergence alone, a finer mesh or a higher response cutoff moved the RPA by 0.01 eV (1%) on average.", "the functionals": "This sort of face wasn't checked against measurements. On others r²SCAN+rVV10 mostly bound small adsorbates too strongly, with mean errors of 23% for atoms, radicals and CO on bare metals, 31% for other molecules there and 41% on bare conducting compounds. Against the RPA on its own structures, on Cu, Ru, Mo and TiN, r²SCAN+rVV10 bound molecules more strongly by 0.42 eV on average (44%, in 38 cases), and atoms and radicals by 0.45 eV (12%, in 17). rev-vdW-DF2 did so by 21% and 13%. In 70 random cases, two searches that were at least as thorough as this one differed by over 0.05 eV in five (by up to 1.2 eV, or about 50%), and in a sixth only one of them found a minimum with the molecule whole. So a lower structure is missed in a few per cent or more. In 25 cases, 1.3 to 2 times the area moved the energy by 0.02 eV on average (1%), and 0.19 at most. On ten metallic faces two more held layers moved CO's and O's energies by 0.06 eV on average (2%), and by 0.13 at most."}, "notes": ["The full, ordered layer is an idealised ending."], "adsorption_energy_eV": {"RPA": -0.51, "r²SCAN+rVV10": -0.66, "rev-vdW-DF2": -0.59, "vdW-DF2": -0.6}, "agreement": "All the methods agree on the sign.", "structure": {"about": "In Å, from the slab's nearest atom, with z along the outward normal.", "cell_ang": [[10.347, 0.0, 0.0], [-5.174, 8.961, 0.0], [0.0, 0.0, 31.0]], "adsorbate": ["Si -0.95 0.51 2.93", "C -1.07 0.55 4.80", "H -1.98 0.04 5.15", "H -0.22 0.04 5.26", "H -1.09 1.57 5.18", "C -0.92 -1.27 2.36", "H 0.00 -1.75 2.71", "H -0.95 -1.36 1.27", "H -1.75 -1.85 2.77", "C 0.61 1.39 2.41", "H 0.69 1.50 1.32", "H 1.48 0.82 2.75", "H 0.70 2.39 2.85", "C -3.63 0.69 2.30", "N -2.32 1.31 2.19", "C -2.42 2.76 2.29", "H -3.56 -0.38 2.13", "H -4.29 1.11 1.53", "H -4.11 0.86 3.27", "H -1.45 3.23 2.12", "H -2.79 3.10 3.27", "H -3.11 3.13 1.53"], "nearest_atoms_of_the_slab": ["H 0.00 0.00 0.00", "H -5.20 -0.06 0.00", "H -2.64 -1.49 0.00", "H -2.56 4.51 0.00", "H -0.02 3.03 0.01", "H -2.46 1.42 0.00", "H 0.01 -3.02 0.01", "H 2.61 1.50 0.01", "H -5.20 3.01 0.01", "N -2.59 -1.49 -1.01", "N 0.00 0.01 -1.01", "N 0.00 3.00 -1.00", "N -5.17 0.00 -1.01", "N -2.58 4.49 -1.01", "N 0.01 -2.98 -1.00", "N 2.59 1.50 -1.00", "N -2.58 1.50 -1.01", "N -5.17 3.00 -1.00", "Ti 0.86 1.51 -2.07", "Ti -4.30 1.50 -2.05", "Ti -1.72 0.01 -2.08", "H -5.17 -2.98 0.01", "H 2.58 -1.49 0.01", "H -2.59 -4.48 0.01", "Ti -1.72 -2.98 -2.07", "Ti 0.87 -1.49 -2.08", "Ti -1.72 2.99 -2.07"]}, "run_times": ["the RPA on PBEsol's orbitals, in the DFT code, 2 runs (120 to 142 atoms): 220 to 225 s each on one H200.", "the RPA on PBEsol's orbitals, for the free adsorbate, in the DFT code (22 atoms): 42 s on one H200."]}